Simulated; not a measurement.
{"film": "amorphous In–Ga oxide (In:Ga = 2:1)", "defect": "none", "method": "Plane-wave PAW DFT in VASP 6.6.1, with the potentials In_d, Ga_d_GW, Zn, O and H, at 450 eV, in a periodic amorphous cell of about 72 metal atoms, made self-consistent at the one k-point (¼, ¼, ¼). Each run begins with a rough one in PBEsol, which in a charged cell gives a BRMIX warning, as it starts from neutral atoms. Every run is a single point at a structure that r²SCAN relaxed in our DFT code, in a cell that a learned potential had quenched. r²SCAN and LAK are meta-GGAs, and HSE06 is a screened hybrid. A quadrupole coupling, as NMR sees it, is C_Q = eQV_zz/h, where V_zz is the largest principal value in size of the electric field gradient at the nucleus, with the atoms at rest and no spin. η is that tensor's asymmetry, from 0 to 1, and near 1 the sign of C_Q means little. Q is 2.85783 for ²H, −25.58 for ¹⁷O, 772 for ¹¹⁵In, 107 for ⁷¹Ga and 122 for ⁶⁷Zn, in mb (Pyykkö, Mol. Phys. 116, 1328, 2018), the last good to 8%. The cores are frozen, so their polarisation is left out. Semicore r²SCAN frees the s and p shells under the metals' d shells, with their _sv_GW potentials at 520 eV. In, Ga and Zn count as bonded to O within 2.65, 2.35 and 2.5 Å, and to H within 2.45, 2.2 and 2.25, and H to O within 1.3.", "film's_making": "The film is modelled by 8 cubic, periodic and stoichiometric cells of 180 atoms, with no surface and no hydrogen of their own. A learned potential cooled each from a melt, at 10 K/ps from 1,900 to 700 K, at no pressure. r²SCAN relaxed the cells to zero pressure, though a cube keeps a shear stress of about 1 GPa, and aged them: it put a vacancy (neutral, and +2) or a proton at each O, or a hydride beside each metal atom, relaxed, undid that and relaxed again, and kept any form that was over 0.04 eV lower with no O–O or metal–metal bond. A wider search can still find lower ones. A sputtered or ALD film isn't made so, and its structure may differ.", "known_errors": "Against PySCF's r²SCAN with all electrons in 11 small molecules, the gradients at In, Ga and Zn were on average 10 to 12% too small with the usual potentials, and 2 to 4% with semicore ones, which free the next s and p shells. With either they were about 4% too small at O, and 3% too large at H. In four cells of amorphous InGaZnO₄, semicore potentials raised In's by 10%, Ga's by 9% and Zn's by 4%. No value here is corrected for that. In five defects' cells with the usual potentials, a cutoff of 600 eV or four k-points moved an element's in r²SCAN by under 1% on average. No larger cell was tried, and no second code has repeated a film.", "lab_check": "Against seven measured couplings of Zn, Ga and O in crystalline oxides and hydroxides, r²SCAN's median miss was 20%, which misses our bar of 15%, LAK's 20% and HSE06's 18%. r²SCAN's were 20 to 26% too small at three Ga, 43% at the one Zn, and up to 17% too large at three O. With semicore potentials, which we tried afterwards, its median miss was 18%. We found none at In or H, or in a film.", "series": "Quadrupole couplings: perfect cells of amorphous In–Ga oxide (In:Ga = 2:1)", "cell": {"name": "cell 4", "atoms": "In48 Ga24 O108", "side_Å": 13.19, "film's_density_g/cm³": 6.44}, "¹¹⁵In": {"columns": "the atom (and its neighbours), its shortest and longest bonds in Å, C_Q in MHz in r²SCAN, LAK, HSE06 and semicore r²SCAN, and η in r²SCAN", "rows": ["0 (6 O) 2.09 2.27 215 213 225 225 0.87", "1 (5 O) 2.09 2.22 133 132 137 164 0.07", "2 (5 O) 2.06 2.19 -156 -155 -165 -170 0.36", "3 (6 O) 2.13 2.25 -70 -69 -73 -61 0.85", "4 (6 O) 2.05 2.32 -195 -195 -205 -209 0.63", "5 (7 O) 2.13 2.65 -141 -140 -148 -149 0.50", "6 (5 O) 2.06 2.24 333 330 348 354 0.65", "7 (5 O) 2.07 2.24 278 275 292 305 0.27", "8 (6 O) 2.08 2.47 276 274 290 303 0.92", "9 (6 O) 2.06 2.42 -245 243 -259 269 0.99", "10 (5 O) 2.00 2.39 315 313 328 338 0.45", "11 (7 O) 2.10 2.52 -239 -239 -251 -244 0.56", "12 (7 O) 2.10 2.43 -223 -222 -236 227 0.98", "13 (5 O) 2.06 2.24 -195 -195 -206 -208 0.40", "14 (6 O) 2.06 2.37 308 305 322 318 0.81", "15 (5 O) 2.02 2.30 -342 -339 -362 -357 0.59", "16 (5 O) 2.09 2.33 391 386 411 432 0.26", "17 (6 O) 2.07 2.35 228 224 237 246 0.42", "18 (5 O) 2.08 2.46 -190 -186 -200 -209 0.04", "19 (6 O) 2.06 2.37 -186 -185 -194 -181 0.69", "20 (6 O) 2.08 2.36 -164 -163 -169 -172 0.40", "21 (6 O) 2.11 2.36 -104 -103 -111 -109 0.20", "22 (6 O) 2.07 2.31 160 158 165 174 0.82", "23 (5 O) 2.05 2.34 -339 -333 -357 -363 0.88", "24 (7 O) 2.12 2.52 284 282 297 306 0.43", "25 (6 O) 2.13 2.25 60 59 64 -76 0.96", "26 (6 O) 2.12 2.33 -133 -132 -139 -138 0.53", "27 (6 O) 2.10 2.38 -168 -167 -177 -170 0.64", "28 (6 O) 2.07 2.49 -225 -225 -235 -242 0.04", "29 (5 O) 2.11 2.28 203 201 213 230 0.71", "30 (6 O) 2.07 2.43 220 218 229 235 0.69", "31 (6 O) 2.03 2.34 207 205 216 223 0.94", "32 (5 O) 2.07 2.25 -268 -265 -285 -298 0.59", "33 (6 O) 2.11 2.46 258 257 268 272 0.27", "34 (6 O) 2.10 2.26 -160 -159 -168 -196 0.73", "35 (6 O) 2.12 2.36 -164 -163 -173 -177 0.52", "36 (5 O) 2.03 2.28 -203 -202 -216 -217 0.76", "37 (6 O) 2.09 2.41 -213 -210 -226 -226 0.74", "38 (5 O) 2.10 2.17 201 200 -210 217 0.99", "39 (6 O) 2.08 2.52 306 302 323 336 0.38", "40 (6 O) 2.11 2.32 205 201 213 236 0.80", "41 (5 O) 2.07 2.53 142 141 148 142 0.60", "42 (5 O) 2.03 2.19 -324 -323 -341 -355 0.99", "43 (5 O) 2.03 2.18 -222 -220 -235 -235 0.51", "44 (6 O) 2.08 2.36 131 131 137 151 0.95", "45 (6 O) 2.12 2.57 188 186 196 200 0.79", "46 (6 O) 2.10 2.33 -149 -147 -156 -160 0.84", "47 (6 O) 2.07 2.24 214 210 224 227 0.74"], "mean_size_of_C_Q_MHz": {"all": {"r²SCAN": 214, "LAK": 212, "HSE06": 225, "semicore r²SCAN": 230}, "the 17 with 5 O": {"r²SCAN": 249, "LAK": 247, "HSE06": 262, "semicore r²SCAN": 270}, "the 27 with 6 O": {"r²SCAN": 191, "LAK": 189, "HSE06": 200, "semicore r²SCAN": 205}, "the 4 with 7 O": {"r²SCAN": 222, "LAK": 221, "HSE06": 233, "semicore r²SCAN": 232}}}, "⁷¹Ga": {"columns": "the atom (and its neighbours), its shortest and longest bonds in Å, C_Q in MHz in r²SCAN, LAK, HSE06 and semicore r²SCAN, and η in r²SCAN", "rows": ["48 (5 O) 1.86 2.08 -25.1 -25.4 -26.0 -27.3 0.63", "49 (5 O) 1.86 2.08 -23.9 -24.3 -24.8 -25.8 0.52", "50 (5 O) 1.85 2.06 -9.4 -9.5 -9.8 -9.6 0.69", "51 (5 O) 1.91 2.03 13.0 13.2 13.3 13.5 0.45", "52 (5 O) 1.90 2.10 26.0 26.2 26.5 28.0 0.26", "53 (5 O) 1.87 2.04 14.6 14.6 15.1 16.5 0.69", "54 (5 O) 1.86 2.01 -15.8 -16.0 -16.4 -17.5 0.26", "55 (4 O) 1.77 1.89 23.9 23.9 24.6 25.9 0.70", "56 (4 O) 1.82 1.93 -17.9 -18.1 -18.8 -19.8 0.41", "57 (5 O) 1.84 2.09 23.0 23.3 24.0 24.9 0.59", "58 (5 O) 1.85 2.13 -13.3 -13.5 -13.8 -14.9 0.77", "59 (4 O) 1.80 1.90 -18.3 -18.4 -19.2 -20.2 0.84", "60 (5 O) 1.84 2.05 15.0 15.1 15.5 16.6 0.06", "61 (6 O) 1.87 2.15 -12.9 -13.0 -13.4 -13.8 0.86", "62 (5 O) 1.87 2.10 11.3 11.6 11.8 11.6 0.74", "63 (4 O) 1.80 1.90 22.8 22.8 23.6 24.7 0.87", "64 (5 O) 1.86 1.99 10.0 10.1 10.2 11.1 0.35", "65 (4 O) 1.82 1.92 -17.8 -17.9 -18.6 -19.7 0.66", "66 (5 O) 1.85 2.29 19.6 19.9 20.2 21.4 0.78", "67 (4 O) 1.83 1.85 13.9 13.9 14.4 15.0 0.60", "68 (5 O) 1.88 2.06 -23.8 -23.9 -24.6 -25.2 0.42", "69 (5 O) 1.87 2.07 29.7 29.9 30.6 32.1 0.42", "70 (4 O) 1.83 1.93 23.0 23.2 23.9 25.0 0.53", "71 (5 O) 1.83 2.09 12.8 12.9 13.2 14.0 0.74"], "mean_size_of_C_Q_MHz": {"all": {"r²SCAN": 18.2, "LAK": 18.4, "HSE06": 18.8, "semicore r²SCAN": 19.7}, "the 7 with 4 O": {"r²SCAN": 19.7, "LAK": 19.7, "HSE06": 20.4, "semicore r²SCAN": 21.5}, "the 16 with 5 O": {"r²SCAN": 17.9, "LAK": 18.1, "HSE06": 18.5, "semicore r²SCAN": 19.4}}}, "¹⁷O": {"columns": "the atom (and its neighbours), its shortest and longest bonds in Å, C_Q in MHz in r²SCAN, LAK, HSE06 and semicore r²SCAN, and η in r²SCAN", "rows": ["72 (In3Ga) 1.97 2.27 2.72 2.60 2.84 2.72 0.87", "73 (In3Ga) 2.10 2.36 2.92 2.75 3.07 2.92 0.67", "74 (In3Ga) 1.92 2.34 3.35 3.19 3.42 3.33 0.83", "75 (In3Ga) 1.94 2.36 3.45 3.23 3.65 3.45 0.51", "76 (In3Ga) 1.95 2.39 2.98 2.77 3.14 2.98 0.50", "77 (In4) 2.08 2.37 2.19 2.07 2.30 2.16 0.41", "78 (In2Ga) 1.80 2.23 -5.05 -4.74 -5.28 -5.05 0.68", "79 (In2Ga) 1.85 2.12 5.58 5.19 5.87 5.59 0.74", "80 (In2Ga) 1.85 2.11 4.28 3.91 4.52 4.28 0.40", "81 (In4) 2.12 2.25 -2.54 -2.40 -2.67 -2.53 0.91", "82 (In2Ga) 1.92 2.18 4.81 4.43 5.09 4.82 0.53", "83 (In3Ga) 2.01 2.24 -2.35 -2.15 -2.51 -2.32 0.65", "84 (In3Ga) 2.01 2.37 1.99 1.89 2.08 2.00 0.65", "85 (In2Ga2) 1.92 2.17 -2.42 -2.38 -2.43 -2.44 0.56", "86 (In2Ga2) 1.85 2.29 -2.44 -2.29 -2.57 -2.45 0.70", "87 (In2Ga) 1.83 2.14 5.51 5.12 5.76 5.52 0.66", "88 (In3Ga) 1.93 2.25 2.32 2.29 2.33 2.33 0.70", "89 (In3Ga) 1.90 2.35 -2.41 -2.37 -2.42 -2.43 0.81", "90 (In2Ga) 1.98 2.16 4.47 4.16 4.69 4.47 0.77", "91 (In2Ga2) 1.87 2.33 -2.62 -2.55 -2.65 -2.64 0.66", "92 (In3Ga) 1.99 2.25 2.52 2.35 2.68 2.52 0.67", "93 (In3Ga) 2.09 2.29 2.81 2.63 2.89 2.79 0.81", "94 (In3Ga) 1.89 2.33 3.14 2.99 3.22 3.14 0.26", "95 (In2Ga2) 1.91 2.52 4.07 3.93 4.13 4.07 0.86", "96 (In2Ga2) 1.84 2.43 2.91 2.78 2.99 2.91 0.09", "97 (In2Ga) 1.84 2.10 6.08 5.63 6.34 6.08 0.76", "98 (In3Ga) 1.93 2.49 3.83 -3.55 4.06 3.85 0.94", "99 (In2Ga) 1.87 2.10 5.23 4.80 5.51 5.23 0.42", "100 (In3Ga) 1.90 2.47 2.60 2.44 2.71 2.60 0.16", "101 (InGa2) 1.83 2.31 5.15 4.84 5.38 5.17 0.51", "102 (In3Ga) 1.92 2.46 -2.05 -1.97 -2.10 -2.05 0.54", "103 (In2Ga) 1.88 2.12 3.60 3.30 3.81 3.60 0.41", "104 (In2Ga) 1.85 2.14 2.73 2.50 2.95 2.73 0.45", "105 (In3Ga) 1.92 2.43 2.09 1.95 2.21 2.08 0.76", "106 (In3) 2.07 2.17 3.22 2.96 3.46 3.23 0.74", "107 (In3) 2.03 2.12 5.46 5.07 5.73 5.46 0.46", "108 (In3Ga) 1.90 2.26 -3.22 -3.07 -3.33 -3.18 0.60", "109 (In2Ga) 1.87 2.21 2.98 2.84 3.10 2.99 0.61", "110 (InGa2) 1.84 2.09 4.55 4.21 4.78 4.57 0.47", "111 (In4) 2.11 2.53 2.72 2.52 2.90 2.69 0.82", "112 (In3Ga) 2.06 2.24 -1.88 -1.65 -2.06 -1.88 0.43", "113 (In3) 2.07 2.20 2.62 2.39 2.76 2.63 0.15", "114 (In3) 2.06 2.13 5.42 4.98 5.66 5.41 0.38", "115 (In3Ga) 1.88 2.28 -2.75 -2.68 -2.77 -2.75 0.19", "116 (In2Ga) 1.82 2.19 5.27 4.87 5.50 5.27 0.82", "117 (In3) 2.03 2.10 4.99 4.63 5.23 4.99 0.28", "118 (In3Ga) 1.89 2.46 2.94 2.75 3.08 2.93 0.26", "119 (In4) 2.07 2.32 -2.57 -2.38 -2.67 -2.53 0.50", "120 (In2Ga) 1.80 2.20 4.35 3.98 4.63 4.37 0.67", "121 (In4) 2.18 2.38 -3.04 -2.85 -3.26 -3.03 0.66", "122 (In3) 2.08 2.14 2.26 2.07 2.39 2.27 0.38", "123 (In3) 2.03 2.11 4.48 4.07 4.72 4.47 0.28", "124 (In2Ga2) 1.95 2.37 -2.24 -2.13 -2.38 -2.24 0.36", "125 (In2Ga2) 1.98 2.19 1.71 1.72 1.71 1.72 0.59", "126 (InGa3) 1.86 2.65 5.10 4.89 5.20 5.12 0.14", "127 (In3Ga) 1.84 2.57 2.98 2.77 3.15 3.01 0.65", "128 (In3Ga) 1.86 2.50 -3.22 -3.09 -3.34 -3.20 0.80", "129 (In3Ga) 2.04 2.35 -1.73 -1.62 -1.84 -1.72 0.63", "130 (In2Ga) 1.82 2.22 -6.05 -5.70 -6.26 -6.04 0.92", "131 (In3Ga) 1.86 2.41 2.99 2.84 3.09 3.01 0.46", "132 (In4) 2.06 2.36 1.42 1.32 1.53 1.42 0.36", "133 (In3Ga) 1.96 2.28 -2.15 -2.12 -2.17 -2.16 0.88", "134 (In3) 2.06 2.20 4.51 4.21 4.73 4.51 0.82", "135 (In4) 2.06 2.22 2.44 2.31 2.51 2.41 0.44", "136 (In3Ga) 1.93 2.34 -1.03 -0.96 -1.07 -1.03 0.22", "137 (In3) 2.08 2.24 5.94 5.65 6.13 5.92 0.57", "138 (In3Ga) 1.93 2.26 -2.30 -2.22 -2.35 -2.30 0.39", "139 (In2Ga2) 1.86 2.39 -3.82 -3.61 -3.92 -3.83 0.80", "140 (InGa3) 1.89 2.16 2.68 2.55 2.80 2.68 0.47", "141 (In2Ga2) 1.99 2.20 -2.72 -2.59 -2.82 -2.72 0.24", "142 (In4) 2.08 2.25 -1.41 -1.28 -1.54 -1.40 0.48", "143 (In3Ga) 1.91 2.52 -3.02 -2.91 3.11 -3.02 0.96", "144 (In3) 2.06 2.11 2.11 1.86 2.32 2.11 0.89", "145 (In2Ga2) 1.94 2.36 2.67 2.49 2.81 2.67 0.92", "146 (InGa2) 1.86 2.15 5.87 5.59 6.02 5.90 0.32", "147 (In2Ga2) 1.90 2.22 1.46 1.40 1.46 1.45 0.48", "148 (In2Ga) 1.85 2.32 4.71 4.25 5.02 4.72 0.62", "149 (In3Ga) 2.07 2.20 -1.72 -1.60 -1.76 -1.72 0.06", "150 (In2Ga) 1.77 2.11 5.03 4.66 5.26 5.03 0.90", "151 (In2Ga) 1.85 2.14 4.84 4.45 5.09 4.84 0.40", "152 (Ga4) 1.90 2.15 1.52 1.43 1.59 1.53 0.76", "153 (InGa2) 1.84 2.25 4.78 4.49 4.89 4.78 0.79", "154 (In3Ga) 1.95 2.30 2.73 2.56 2.86 2.71 0.39", "155 (In2Ga2) 2.03 2.29 2.71 2.56 2.86 2.70 0.80", "156 (In4) 2.06 2.43 -4.26 -4.04 -4.46 -4.22 0.23", "157 (In3) 2.05 2.13 4.97 4.60 5.23 4.97 0.36", "158 (InGa2) 1.83 2.21 4.93 4.53 5.18 4.94 0.71", "159 (In3Ga) 1.99 2.21 1.61 1.54 1.61 1.59 0.49", "160 (In2Ga) 1.86 2.13 5.30 4.95 5.54 5.30 0.85", "161 (In3Ga) 1.91 2.46 -2.27 -2.27 2.26 -2.27 0.95", "162 (InGa2) 1.88 2.14 3.72 3.46 3.91 3.72 0.56", "163 (In2Ga2) 1.91 2.42 3.10 3.01 3.18 3.09 0.76", "164 (In4) 2.15 2.32 -1.70 -1.61 -1.79 -1.69 0.70", "165 (In4) 2.14 2.31 4.16 3.87 4.42 4.17 0.53", "166 (In4) 2.15 2.36 2.65 2.52 2.74 2.63 0.48", "167 (In2Ga2) 1.90 2.30 2.92 2.88 2.90 2.93 0.70", "168 (InGa2) 1.91 2.10 4.38 4.10 4.53 4.38 0.50", "169 (In3Ga) 1.88 2.34 -2.58 -2.38 -2.68 -2.56 0.61", "170 (In2Ga) 1.82 2.07 5.11 4.76 5.32 5.10 0.67", "171 (In2Ga) 1.87 2.08 5.04 4.55 5.35 5.04 0.39", "172 (In2Ga) 1.87 2.16 2.11 1.83 2.29 2.13 0.69", "173 (In3) 2.10 2.19 4.61 4.18 4.96 4.62 0.55", "174 (In3) 2.08 2.13 3.42 3.26 3.54 3.41 0.49", "175 (In3Ga) 1.93 2.41 -2.66 -2.49 -2.76 -2.68 0.38", "176 (InGa2) 1.87 2.17 4.97 4.57 5.25 5.00 0.81", "177 (In2Ga2) 2.03 2.25 1.09 1.09 -1.11 1.09 0.98", "178 (InGa2) 1.86 2.15 6.28 5.93 6.49 6.29 0.55", "179 (In3Ga) 1.96 2.19 1.82 1.70 1.86 1.79 0.37"], "mean_size_of_C_Q_MHz": {"all": {"r²SCAN": 3.38, "LAK": 3.17, "HSE06": 3.53, "semicore r²SCAN": 3.38}, "the 43 with 3 metals": {"r²SCAN": 4.58, "LAK": 4.24, "HSE06": 4.8, "semicore r²SCAN": 4.58}, "the 65 with 4 metals": {"r²SCAN": 2.59, "LAK": 2.46, "HSE06": 2.69, "semicore r²SCAN": 2.59}}}, "run_times": ["r²SCAN ground state, with core levels and field gradients, in VASP (180 atoms): 1,107 s on 16 vCPUs (AMD EPYC).", "LAK ground state, with core levels and field gradients, in VASP (180 atoms): 707 s on 16 vCPUs (Intel Xeon).", "HSE06 ground state, with core levels and field gradients, in VASP (180 atoms): 2,687 s on 16 vCPUs (AMD EPYC).", "semicore r²SCAN ground state, with core levels and field gradients, in VASP (180 atoms): 2,445 s on 16 vCPUs (Intel Xeon)."]}